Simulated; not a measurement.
{"formula": "AlGeF5", "space_group": "Immm", "property": "relaxed structure and formation energy", "method": {"name": "r²SCAN", "program": "dft", "known_error": "On oxides and halides in our tests, it missed measured formation enthalpies by 0.07 eV per atom and volumes by 1% on average. Its competing phases and elements may have used any of our builds. Put on one zero, their energies agreed within 0.13 meV per atom in nine of ten, but about one magnetic run in fifty ended in another state."}, "notes": ["A learned potential took the relaxation's first steps, and DFT finished it. No distortion of lower symmetry was looked for, except any that an order of spins or orbitals brings, so the crystal may be unstable against one.", "The hull is built from a list of measured and predicted phases of these elements, in the same method. Most of those were relaxed by a learned potential and then loosely by DFT, which in a few left the potential's cell as it was.", "A label such as F1 counts that element's sites, in the structure's order.", "The formation energy is relative to fcc Al, diamond Ge and F₂ molecules.", "Our list of phases has no other structure of this formula, so none was compared.", "The gap of a halide in r²SCAN is typically 25 to 35% too narrow, by our tests."], "values": {"formation_energy_eV_per_atom": -3.015, "energy_above_hull_meV_per_atom": 133, "cohesive_energy_eV_per_atom": 4.71, "band_gap_eV": 4.18, "gap_is_direct": false, "least_direct_gap_eV": 4.94, "density_g_per_cm3": 3.47, "volume_Å3_per_atom": 13.3, "magnetic_order": "none", "dimensions_of_bonding": 3, "is_polar": false, "nearest_neighbours_Å": {"Al–F": 1.78, "Ge–F": 2.13}, "neighbours": {"Al": "6 F (2 at 1.78, 2 at 1.82 and 2 at 1.83 Å) [AlF₆ octahedron]", "Ge": "6 F (2 at 2.13 and 4 at 2.32 Å) [GeF₆ octahedron, angles 76 to 104°]", "F1": "2 Al at 1.83 Å (180° apart)", "F2": "1 Al at 1.82 Å and 2 Ge at 2.32 Å", "F3": "1 Al at 1.78 Å and 1 Ge at 2.13 Å (Al–F–Ge 180°)"}, "shortest_distances_of_other_pairs_Å": {"Al–Al": 3.66, "Ge–Ge": 3.66, "Al–Ge": 3.73}, "lowest_mixture_of_other_formulas": [{"formula": "AlF3", "space_group": "R-3c", "share_of_atoms": 0.571, "formation_energy_eV_per_atom": -3.87, "structure_is_from": "the Materials Project"}, {"formula": "Ge5F12", "space_group": "P2_1/c", "share_of_atoms": 0.405, "formation_energy_eV_per_atom": -2.316, "structure_is_from": "the Materials Project"}, {"formula": "Ge", "share_of_atoms": 0.024}], "energy_above_that_mixture_meV_per_atom": 133}, "structure": {"cell": {"a": 3.664, "b": 6.493, "c": 7.826}, "sites": [["Al", "2a", 0, 0, 0], ["Ge", "2c", 0.5, 0.5, 0], ["F", "2b", 0, 0.5, 0.5], ["F", "4g", 0, 0.2807, 0], ["F", "4i", 0, 0, 0.2274]], "relaxed_in": "r²SCAN", "before_relaxation": {"source": "a calculated one from the Alexandria database", "space_group": "Immm", "cell": {"a": 3.699, "b": 6.597, "c": 7.905}, "sites": [["Al", "2a", 0, 0, 0], ["Ge", "2c", 0.5, 0.5, 0], ["F", "2b", 0, 0.5, 0.5], ["F", "4g", 0, 0.2807, 0], ["F", "4i", 0, 0, 0.2276]]}}, "notes_on_the_results": {"notes": ["Through its 6 F, Al shares corners with 2 Al (Al–F–Al 180°) and 6 Ge. Through its 6 F, Ge shares edges with 2 Ge, and corners with 6 Al.", "No moments survive from a start with parallel spins.", "The band gap is indirect, from the zone-boundary point k = (0.5, 0.5, 0) to the zone-boundary point k = (0, 0.5, 0.5). The least direct gap lies at the zone-boundary point k = (0, 0.5, 0.5). Here k is in the reciprocal axes of the conventional cell."]}, "run_times": {"relaxation_and_ground_state": ["r²SCAN single point (7 atoms, 96 k-points, spin-polarised): 8 s on 4 vCPUs (AMD EPYC).", "r²SCAN relaxation (7 atoms, 96 k-points, 7 steps): 11 s on 4 vCPUs (AMD EPYC).", "r²SCAN relaxation (7 atoms, 432 k-points, 2 steps): 6 s on 16 vCPUs (AMD EPYC).", "r²SCAN single point with band energies, 2 runs (7 atoms, 135 k-points): 7 s (bands at 38 k-points) and 9 s (bands at 118 k-points) on 4 vCPUs (AMD EPYC).", "Together these used 3.9 vCPU-minutes."]}}